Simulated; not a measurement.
{"formula": "La4Mn5Si4O22", "space_group": "C2/m", "property": "infrared spectrum", "method": {"name": "r²SCAN+U (U = 1.7 eV on Mn), from the harmonic vibrations at Γ and the Born charges, with those charges from Berry phases, and with the electronic permittivity in PBEsol+U (U = 3.9 eV on Mn)", "program": "dft", "known_error": "In our tests of r²SCAN on 200 measured infrared and Raman lines of 41 crystals, half of the frequencies were within 1.6% and nine in ten within 7%, soft ones worst, but no intensity was compared with a measurement; none of those tests was on a magnet."}, "notes": ["By symmetry, the optical modes are 30Ag + 21Bg, seen in Raman spectra alone; and 20Au + 31Bu, seen in infrared spectra alone.", "Only a few kinds of bond are examined in naming a mode's motion, so it may also stretch others.", "The lines are at their harmonic, transverse frequencies. Stability away from Γ wasn't calculated. Intensities are areas, averaged over directions and for a mole of the formula as it's written. A relative one has the largest as 100, and is null where symmetry forbids the line. Brackets give the direction of the field that is absorbed. Only the main shares of the kinetic energy are given.", "The remaining notes are on the crystal's structure and ground state.", "In our tests on oxides of divalent Mn or Ni, the gap in r²SCAN with a U was mostly too narrow, by up to 1.8 eV.", "r²SCAN+U can choose the wrong magnetic order, or give one to a crystal that really has none."], "caution": "Some of these results are doubtful; see the notes after them.", "values": {"infrared_active_lines": 51, "strongest_line_cm-1": 458, "its_intensity_km_per_mol": 5365, "total_intensity_km_per_mol": 30746, "highest_polar_longitudinal_frequency_cm-1": 1126, "lines": [{"frequency_cm-1": 32, "symmetry": "Bg", "relative_intensity": null, "raman_active": true, "kinetic_energy": "La 74%, O 24%"}, {"frequency_cm-1": 51, "symmetry": "Au (∥ b)", "relative_intensity": 11, "raman_active": false, "kinetic_energy": "La 48%, O 44%"}, {"frequency_cm-1": 71, "symmetry": "Bg", "relative_intensity": null, "raman_active": true, "kinetic_energy": "La 65%, O 32%"}, {"frequency_cm-1": 78, "symmetry": "Bu (⊥ b)", "relative_intensity": 0, "raman_active": false, "kinetic_energy": "La 44%, O 28%, Mn 23%"}, {"frequency_cm-1": 79, "symmetry": "Ag", "relative_intensity": null, "raman_active": true, "kinetic_energy": "La 79%, O 16%"}, {"frequency_cm-1": 95, "symmetry": "Au (∥ b)", "relative_intensity": 0, "raman_active": false, "kinetic_energy": "La 59%, O 35%"}, {"frequency_cm-1": 107, "symmetry": "Ag", "relative_intensity": null, "raman_active": true, "kinetic_energy": "La 94%"}, {"frequency_cm-1": 108, "symmetry": "Au (∥ b)", "relative_intensity": 0, "raman_active": false, "kinetic_energy": "Mn 55%, O 37%"}, {"frequency_cm-1": 117, "symmetry": "Bu (⊥ b)", "relative_intensity": 3, "raman_active": false, "kinetic_energy": "La 63%, O 24%"}, {"frequency_cm-1": 122, "symmetry": "Bg", "relative_intensity": null, "raman_active": true, "kinetic_energy": "O 67%, La 18%"}, {"frequency_cm-1": 131, "symmetry": "Bu (⊥ b)", "relative_intensity": 3, "raman_active": false, "kinetic_energy": "Mn 37%, O 30%, La 28%"}, {"frequency_cm-1": 137, "symmetry": "Au (∥ b)", "relative_intensity": 1, "raman_active": false, "kinetic_energy": "Mn 51%, O 25%, La 21%"}, {"frequency_cm-1": 138, "symmetry": "Bu (⊥ b)", "relative_intensity": 0, "raman_active": false, "kinetic_energy": "La 67%, Mn 29%"}, {"frequency_cm-1": 140, "symmetry": "Ag", "relative_intensity": null, "raman_active": true, "kinetic_energy": "O 56%, La 37%"}, {"frequency_cm-1": 144, "symmetry": "Ag", "relative_intensity": null, "raman_active": true, "kinetic_energy": "La 65%, O 28%"}, {"frequency_cm-1": 150, "symmetry": "Bu (⊥ b)", "relative_intensity": 12, "raman_active": false, "kinetic_energy": "La 44%, O 29%"}, {"frequency_cm-1": 152, "symmetry": "Bg", "relative_intensity": null, "raman_active": true, "kinetic_energy": "O 83%", "motion": "turns Si₂O₇ groups"}, {"frequency_cm-1": 158, "symmetry": "Ag", "relative_intensity": null, "raman_active": true, "kinetic_energy": "O 61%, Si 20%, La 19%", "motion": "shifts Si₂O₇ groups"}, {"frequency_cm-1": 160, "symmetry": "Au (∥ b)", "relative_intensity": 0, "raman_active": false, "kinetic_energy": "O 52%, Mn 42%"}, {"frequency_cm-1": 171, "symmetry": "Ag", "relative_intensity": null, "raman_active": true, "kinetic_energy": "La 70%, O 19%"}, {"frequency_cm-1": 175, "symmetry": "Bu (⊥ b)", "relative_intensity": 0, "raman_active": false, "kinetic_energy": "Mn 56%, O 32%"}, {"frequency_cm-1": 183, "symmetry": "Bg", "relative_intensity": null, "raman_active": true, "kinetic_energy": "O 60%, La 28%"}, {"frequency_cm-1": 191, "symmetry": "Au (∥ b)", "relative_intensity": 2, "raman_active": false, "kinetic_energy": "O 71%, Mn 15%"}, {"frequency_cm-1": 207, "symmetry": "Bg", "relative_intensity": null, "raman_active": true, "kinetic_energy": "O 82%"}, {"frequency_cm-1": 207, "symmetry": "Bu (⊥ b)", "relative_intensity": 19, "raman_active": false, "kinetic_energy": "O 48%, Mn 27%, La 21%"}, {"frequency_cm-1": 209, "symmetry": "Ag", "relative_intensity": null, "raman_active": true, "kinetic_energy": "Mn 41%, O 40%"}, {"frequency_cm-1": 213, "symmetry": "Bu (⊥ b)", "relative_intensity": 5, "raman_active": false, "kinetic_energy": "Mn 53%, O 32%"}, {"frequency_cm-1": 216, "symmetry": "Au (∥ b)", "relative_intensity": 11, "raman_active": false, "kinetic_energy": "O 53%, Mn 35%"}, {"frequency_cm-1": 222, "symmetry": "Bu (⊥ b)", "relative_intensity": 6, "raman_active": false, "kinetic_energy": "O 45%, Mn 43%"}, {"frequency_cm-1": 224, "symmetry": "Ag", "relative_intensity": null, "raman_active": true, "kinetic_energy": "Mn 45%, O 35%"}, {"frequency_cm-1": 236, "symmetry": "Bu (⊥ b)", "relative_intensity": 0, "raman_active": false, "kinetic_energy": "O 48%, Mn 39%"}, {"frequency_cm-1": 237, "symmetry": "Au (∥ b)", "relative_intensity": 1, "raman_active": false, "kinetic_energy": "O 87%"}, {"frequency_cm-1": 249, "symmetry": "Ag", "relative_intensity": null, "raman_active": true, "kinetic_energy": "O 54%, Si 23%, Mn 20%"}, {"frequency_cm-1": 259, "symmetry": "Bg", "relative_intensity": null, "raman_active": true, "kinetic_energy": "Mn 57%, O 38%"}, {"frequency_cm-1": 259, "symmetry": "Bu (⊥ b)", "relative_intensity": 6, "raman_active": false, "kinetic_energy": "Mn 42%, O 37%, Si 19%"}, {"frequency_cm-1": 266, "symmetry": "Ag", "relative_intensity": null, "raman_active": true, "kinetic_energy": "Mn 44%, O 39%, Si 16%"}, {"frequency_cm-1": 270, "symmetry": "Bg", "relative_intensity": null, "raman_active": true, "kinetic_energy": "O 93%"}, {"frequency_cm-1": 292, "symmetry": "Au (∥ b)", "relative_intensity": 4, "raman_active": false, "kinetic_energy": "O 99%"}, {"frequency_cm-1": 300, "symmetry": "Bu (⊥ b)", "relative_intensity": 3, "raman_active": false, "kinetic_energy": "O 87%"}, {"frequency_cm-1": 301, "symmetry": "Bg", "relative_intensity": null, "raman_active": true, "kinetic_energy": "Mn 71%, O 21%"}, {"frequency_cm-1": 304, "symmetry": "Ag", "relative_intensity": null, "raman_active": true, "kinetic_energy": "O 82%, Mn 15%"}, {"frequency_cm-1": 311, "symmetry": "Bg", "relative_intensity": null, "raman_active": true, "kinetic_energy": "O 69%, Mn 20%"}, {"frequency_cm-1": 313, "symmetry": "Ag", "relative_intensity": null, "raman_active": true, "kinetic_energy": "O 86%"}, {"frequency_cm-1": 315, "symmetry": "Bu (⊥ b)", "relative_intensity": 6, "raman_active": false, "kinetic_energy": "O 74%, Mn 24%"}, {"frequency_cm-1": 326, "symmetry": "Au (∥ b)", "relative_intensity": 2, "raman_active": false, "kinetic_energy": "O 80%", "motion": "bends Si₂O₇ groups"}, {"frequency_cm-1": 329, "symmetry": "Ag", "relative_intensity": null, "raman_active": true, "kinetic_energy": "O 90%"}, {"frequency_cm-1": 338, "symmetry": "Bu (⊥ b)", "relative_intensity": 4, "raman_active": false, "kinetic_energy": "O 74%"}, {"frequency_cm-1": 345, "symmetry": "Bu (⊥ b)", "relative_intensity": 16, "raman_active": false, "kinetic_energy": "O 87%"}, {"frequency_cm-1": 347, "symmetry": "Ag", "relative_intensity": null, "raman_active": true, "kinetic_energy": "O 92%", "motion": "bends Si₂O₇ groups"}, {"frequency_cm-1": 356, "symmetry": "Bg", "relative_intensity": null, "raman_active": true, "kinetic_energy": "O 65%, Mn 33%"}, {"frequency_cm-1": 367, "symmetry": "Bg", "relative_intensity": null, "raman_active": true, "kinetic_energy": "O 61%, Mn 38%"}, {"frequency_cm-1": 378, "symmetry": "Bu (⊥ b)", "relative_intensity": 9, "raman_active": false, "kinetic_energy": "O 82%", "motion": "bends Si₂O₇ groups"}, {"frequency_cm-1": 378, "symmetry": "Ag", "relative_intensity": null, "raman_active": true, "kinetic_energy": "O 70%, Si 26%"}, {"frequency_cm-1": 380, "symmetry": "Au (∥ b)", "relative_intensity": 0, "raman_active": false, "kinetic_energy": "O 97%", "motion": "bends Si₂O₇ groups"}, {"frequency_cm-1": 400, "symmetry": "Bg", "relative_intensity": null, "raman_active": true, "kinetic_energy": "O 97%", "motion": "stretches Mn–O"}, {"frequency_cm-1": 407, "symmetry": "Bg", "relative_intensity": null, "raman_active": true, "kinetic_energy": "O 82%", "motion": "bends Si₂O₇ groups"}, {"frequency_cm-1": 413, "symmetry": "Au (∥ b)", "relative_intensity": 1, "raman_active": false, "kinetic_energy": "O 87%", "motion": "bends Si₂O₇ groups"}, {"frequency_cm-1": 421, "symmetry": "Au (∥ b)", "relative_intensity": 2, "raman_active": false, "kinetic_energy": "O 96%", "motion": "stretches Mn–O"}, {"frequency_cm-1": 427, "symmetry": "Bu (⊥ b)", "relative_intensity": 26, "raman_active": false, "kinetic_energy": "O 77%"}, {"frequency_cm-1": 447, "symmetry": "Ag", "relative_intensity": null, "raman_active": true, "kinetic_energy": "Mn 49%, O 47%"}, {"frequency_cm-1": 455, "symmetry": "Au (∥ b)", "relative_intensity": 15, "raman_active": false, "kinetic_energy": "O 65%, Si 31%", "motion": "bends Si₂O₇ groups"}, {"frequency_cm-1": 458, "symmetry": "Au (∥ b)", "relative_intensity": 100, "raman_active": false, "kinetic_energy": "O 70%, Mn 28%", "motion": "stretches Mn–O"}, {"frequency_cm-1": 470, "symmetry": "Ag", "relative_intensity": null, "raman_active": true, "kinetic_energy": "O 67%, Si 23%", "motion": "bends Si₂O₇ groups"}, {"frequency_cm-1": 472, "symmetry": "Bg", "relative_intensity": null, "raman_active": true, "kinetic_energy": "O 70%, Si 28%", "motion": "bends Si₂O₇ groups"}, {"frequency_cm-1": 486, "symmetry": "Bu (⊥ b)", "relative_intensity": 11, "raman_active": false, "kinetic_energy": "O 62%, Si 25%", "motion": "bends Si₂O₇ groups"}, {"frequency_cm-1": 488, "symmetry": "Au (∥ b)", "relative_intensity": 12, "raman_active": false, "kinetic_energy": "O 75%, Mn 24%", "motion": "stretches Mn–O"}, {"frequency_cm-1": 493, "symmetry": "Bu (⊥ b)", "relative_intensity": 2, "raman_active": false, "kinetic_energy": "O 72%, Si 19%", "motion": "bends Si₂O₇ groups"}, {"frequency_cm-1": 497, "symmetry": "Ag", "relative_intensity": null, "raman_active": true, "kinetic_energy": "O 71%, Si 19%", "motion": "bends Si₂O₇ groups"}, {"frequency_cm-1": 498, "symmetry": "Bu (⊥ b)", "relative_intensity": 14, "raman_active": false, "kinetic_energy": "O 67%, Si 17%, Mn 15%", "motion": "bends Si₂O₇ groups"}, {"frequency_cm-1": 499, "symmetry": "Bg", "relative_intensity": null, "raman_active": true, "kinetic_energy": "O 97%", "motion": "stretches Mn–O"}, {"frequency_cm-1": 514, "symmetry": "Bu (⊥ b)", "relative_intensity": 0, "raman_active": false, "kinetic_energy": "O 85%", "motion": "stretches Mn–O"}, {"frequency_cm-1": 519, "symmetry": "Ag", "relative_intensity": null, "raman_active": true, "kinetic_energy": "O 89%", "motion": "stretches Mn–O"}, {"frequency_cm-1": 519, "symmetry": "Bg", "relative_intensity": null, "raman_active": true, "kinetic_energy": "O 76%, Mn 24%", "motion": "stretches Mn–O"}, {"frequency_cm-1": 528, "symmetry": "Ag", "relative_intensity": null, "raman_active": true, "kinetic_energy": "O 83%", "motion": "bends Si₂O₇ groups"}, {"frequency_cm-1": 529, "symmetry": "Bg", "relative_intensity": null, "raman_active": true, "kinetic_energy": "O 96%", "motion": "stretches Mn–O"}, {"frequency_cm-1": 545, "symmetry": "Ag", "relative_intensity": null, "raman_active": true, "kinetic_energy": "O 93%", "motion": "stretches Mn–O"}, {"frequency_cm-1": 550, "symmetry": "Bu (⊥ b)", "relative_intensity": 15, "raman_active": false, "kinetic_energy": "O 81%", "motion": "bends Si₂O₇ groups"}, {"frequency_cm-1": 555, "symmetry": "Au (∥ b)", "relative_intensity": 10, "raman_active": false, "kinetic_energy": "O 80%, Si 19%", "motion": "bends Si₂O₇ groups"}, {"frequency_cm-1": 590, "symmetry": "Bg", "relative_intensity": null, "raman_active": true, "kinetic_energy": "O 68%, Si 18%", "motion": "bends Si₂O₇ groups"}, {"frequency_cm-1": 600, "symmetry": "Ag", "relative_intensity": null, "raman_active": true, "kinetic_energy": "O 82%, Mn 17%", "motion": "stretches Mn–O"}, {"frequency_cm-1": 600, "symmetry": "Bu (⊥ b)", "relative_intensity": 4, "raman_active": false, "kinetic_energy": "O 91%", "motion": "stretches Mn–O"}, {"frequency_cm-1": 605, "symmetry": "Ag", "relative_intensity": null, "raman_active": true, "kinetic_energy": "O 84%", "motion": "stretches Mn–O"}, {"frequency_cm-1": 619, "symmetry": "Bu (⊥ b)", "relative_intensity": 18, "raman_active": false, "kinetic_energy": "O 71%, Mn 24%", "motion": "stretches Mn–O"}, {"frequency_cm-1": 621, "symmetry": "Au (∥ b)", "relative_intensity": 0, "raman_active": false, "kinetic_energy": "O 96%", "motion": "stretches Mn–O"}, {"frequency_cm-1": 645, "symmetry": "Bu (⊥ b)", "relative_intensity": 6, "raman_active": false, "kinetic_energy": "Si 54%, O 45%", "motion": "stretches Si–O symmetrically"}, {"frequency_cm-1": 663, "symmetry": "Ag", "relative_intensity": null, "raman_active": true, "kinetic_energy": "O 51%, Si 47%", "motion": "stretches Si–O symmetrically"}, {"frequency_cm-1": 678, "symmetry": "Bu (⊥ b)", "relative_intensity": 20, "raman_active": false, "kinetic_energy": "O 70%, Mn 26%", "motion": "stretches Mn–O"}, {"frequency_cm-1": 702, "symmetry": "Ag", "relative_intensity": null, "raman_active": true, "kinetic_energy": "O 94%", "motion": "stretches Mn–O"}, {"frequency_cm-1": 837, "symmetry": "Bu (⊥ b)", "relative_intensity": 26, "raman_active": false, "kinetic_energy": "O 86%", "motion": "stretches Si–O"}, {"frequency_cm-1": 850, "symmetry": "Bg", "relative_intensity": null, "raman_active": true, "kinetic_energy": "O 60%, Si 40%", "motion": "stretches Si–O antisymmetrically"}, {"frequency_cm-1": 860, "symmetry": "Ag", "relative_intensity": null, "raman_active": true, "kinetic_energy": "O 89%", "motion": "stretches Si–O symmetrically"}, {"frequency_cm-1": 890, "symmetry": "Au (∥ b)", "relative_intensity": 29, "raman_active": false, "kinetic_energy": "O 63%, Si 37%", "motion": "stretches Si–O antisymmetrically"}, {"frequency_cm-1": 893, "symmetry": "Bg", "relative_intensity": null, "raman_active": true, "kinetic_energy": "O 58%, Si 42%", "motion": "stretches Si–O antisymmetrically"}, {"frequency_cm-1": 893, "symmetry": "Bu (⊥ b)", "relative_intensity": 20, "raman_active": false, "kinetic_energy": "O 76%, Si 24%", "motion": "stretches Si–O"}, {"frequency_cm-1": 897, "symmetry": "Au (∥ b)", "relative_intensity": 24, "raman_active": false, "kinetic_energy": "O 58%, Si 42%", "motion": "stretches Si–O antisymmetrically"}, {"frequency_cm-1": 916, "symmetry": "Ag", "relative_intensity": null, "raman_active": true, "kinetic_energy": "O 75%, Si 25%", "motion": "stretches Si–O"}, {"frequency_cm-1": 992, "symmetry": "Ag", "relative_intensity": null, "raman_active": true, "kinetic_energy": "O 55%, Si 45%", "motion": "stretches Si–O antisymmetrically"}, {"frequency_cm-1": 1017, "symmetry": "Bu (⊥ b)", "relative_intensity": 4, "raman_active": false, "kinetic_energy": "O 65%, Si 35%", "motion": "stretches Si–O antisymmetrically"}, {"frequency_cm-1": 1028, "symmetry": "Bu (⊥ b)", "relative_intensity": 45, "raman_active": false, "kinetic_energy": "O 61%, Si 39%", "motion": "stretches Si–O"}, {"frequency_cm-1": 1044, "symmetry": "Ag", "relative_intensity": null, "raman_active": true, "kinetic_energy": "O 65%, Si 35%", "motion": "stretches Si–O antisymmetrically"}, {"frequency_cm-1": 1084, "symmetry": "Ag", "relative_intensity": null, "raman_active": true, "kinetic_energy": "O 82%, Si 18%", "motion": "stretches Si–O antisymmetrically"}, {"frequency_cm-1": 1090, "symmetry": "Bu (⊥ b)", "relative_intensity": 42, "raman_active": false, "kinetic_energy": "O 79%, Si 21%", "motion": "stretches Si–O antisymmetrically"}]}, "structure": {"cell": {"a": 14.077, "b": 5.585, "c": 11.708, "beta": 114.3}, "sites": [["La", "4i", 0.2621, 0, 0.2392], ["La", "4i", 0.448, 0, 0.7521], ["Mn", "2a", 0, 0, 0], ["Mn", "4h", 0, 0.2478, 0.5], ["Mn", "4i", 0.2314, 0, 0.499], ["Si", "4i", 0.087, 0, 0.7626], ["Si", "4i", 0.3344, 0, 0.9502], ["O", "4i", 0.0027, 0, 0.82], ["O", "4i", 0.0824, 0, 0.4858], ["O", "4i", 0.2076, 0, 0.8651], ["O", "4i", 0.3637, 0, 0.0973], ["O", "4i", 0.4139, 0, 0.5121], ["O", "8j", 0.074, 0.2453, 0.6795], ["O", "8j", 0.1219, 0.2692, 0.0984], ["O", "8j", 0.2104, 0.2521, 0.3768]], "relaxed_in": "r²SCAN+U (U = 1.7 eV on Mn)", "starting_structure": "a calculated one from the Materials Project"}, "ground_state": {"method": "r²SCAN+U", "program": "dft", "energy_above_hull_meV_per_atom": 0, "magnetic_order": "antiferromagnetic"}, "notes_on_the_results": {"notes": ["HSE06 gave no electronic permittivity. One of its runs stopped before its end. So PBEsol stood in for HSE06, with a U of 3.9 eV on Mn. In our tests PBEsol+U's value was 8 to 34% above HSE06's in seven magnets, and 81% in one with a narrow gap, so it doesn't compare well with another crystal's in HSE06.", "The Born charges, as means over directions and each element's atoms, are 4.25 for La, 3.33 for Mn, 3.45 for Si and −2.16 for O. A line's dipole needn't follow from the mean Born charges, since their principal values run from 1.98 to 6.26 for Mn, from 3.02 to 4.47 for Si and from −3.61 to −0.69 for O.", "The polar mode at 51 cm⁻¹ is so soft that it would need more k-points than we allow."]}, "run_times": {"this_property": ["r²SCAN+U finite-difference Γ-point phonons with their ground state (70 atoms, 32 k-points, spin-polarised): 2.3 h on 16 vCPUs (AMD EPYC).", "r²SCAN+U single point with Berry-phase polarisation, 64 runs (70 atoms, 84 k-points, spin-polarised): 9.6 to 31 min each on 32 vCPUs, summing to 24 h.", "HSE06 single point (70 atoms, 12 k-points, spin-polarised): 2.4 h on 16 vCPUs (AMD EPYC).", "HSE06 DFPT permittivity and Born charges with their ground state, with its SCF unconverged (70 atoms, 12 k-points, spin-polarised): 5.8 min on 32 vCPUs (AMD EPYC).", "HSE06 DFPT permittivity and Born charges with their ground state, unfinished (70 atoms, 12 k-points, spin-polarised): 14 h on 32 vCPUs (AMD EPYC).", "PBEsol+U single point, 2 runs (70 atoms, 12 k-points, spin-polarised): 23 to 26 s each on 16 vCPUs.", "PBEsol+U search for the lowest filling of the orbitals (70 atoms, 4 k-points, spin-polarised, light settings): 3.1 min on 4 vCPUs (AMD EPYC).", "PBEsol+U single point (70 atoms, 48 k-points, spin-polarised): 33 s on 16 vCPUs (AMD EPYC).", "PBEsol+U single point with band energies, 2 runs (70 atoms, 48 k-points, spin-polarised): 86 s (bands at 32 k-points) and 90 s (bands at 48 k-points) on 16 vCPUs (AMD EPYC).", "PBEsol+U DFPT permittivity and Born charges with their ground state (70 atoms, 32 k-points, further k-points of its own for the field's response, spin-polarised): 5.9 min on 16 vCPUs (AMD EPYC).", "Together these used 1286 vCPU-hours."]}}